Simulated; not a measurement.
{"formula": "BaNbSbO6", "space_group": "P-31c", "property": "lattice thermal conductivity", "of": {"temperature_K": 600}, "method": {"name": "the phonons' Boltzmann equation with three-phonon, four-phonon and isotope scattering, and wave-like tunnelling between branches, on forces from r²SCAN", "program": "The DFT code, phono3py 4.13 and FourPhonon 1.3, with our own scripts for the force constants", "known_error": "In our test of r²SCAN near 300 K on 7 crystals with such strongly damped phonons, it was typically a factor of 1.4 from the measured value, and mostly too low."}, "notes": ["The crystal is taken as perfectly ordered, and any mixing of its elements on one kind of site, as in a solid solution, would usually lower the conductivity, and greatly if their masses differ widely.", "The conductivity is a mean over directions, for the perfect lattice as it is at 0 K, whether or not that survives to this temperature.", "The force constants were fitted to the forces in 78 randomly displaced supercells, with Born charges found by perturbation theory with r²SCAN.", "The strongest bonds set the cubic forces' share, which says little of a loosely held atom.", "The carriers' medians are weighted by the heat that each mode carries, and that of the free path needn't be the product of the other two. These medians follow whichever modes still carry the heat, so more scattering can raise them.", "Branches are counted from the lowest at each wavevector.", "The phonons' mesh has 405 wavevectors, and a listed mode's share of the heat is that of all its equivalent wavevectors together. The modes nearest Γ also stand for the longer waves that the mesh misses, so their shares, and those of the lowest frequencies, depend on the mesh.", "Tunnelling between branches is in the conductivity, and is left out of the shares of the heat and of the medians.", "Wavevectors q are in the reciprocal axes of the conventional cell.", "The values leave out spin–orbit coupling.", "The remaining notes are on the crystal's structure and ground state.", "In a wide-gap oxide of Ti, V, Nb, Ta, Mo or W, the gap in r²SCAN is typically 0 to 15% below the measured edge of absorption, by our tests."], "caution": "Some of these results are doubtful; see the notes after them.", "values": {"conductivity_W_per_m_K": 2.1, "conductivity_by_axis_W_per_m_K": {"a": 2.4, "b": 2.4, "c": 1.3}, "isotopically_pure_conductivity_W_per_m_K": 2.1, "conductivity_in_100_nm_grains_W_per_m_K": 1.9, "conductivity_by_axis_within_one_100_nm_grain_W_per_m_K": {"a": 2.2, "b": 2.2, "c": 1.1}, "frequency_below_which_heat_is_carried_in_100_nm_grains_cm-1": {"50%": 63, "90%": 282}, "percent_of_heat_by_the_lowest_three_branches_in_100_nm_grains": 41, "lattice_thermal_diffusivity_mm2_per_s": 0.86, "isochoric_heat_capacity_MJ_per_m3_K": 2.42, "heat_carriers": {"median_free_path_nm": 6.6, "median_speed_km_per_s": 2.6, "median_lifetime_ps": 2.7, "percent_of_heat_capacity_that_carries_half_the_heat": 2.1}, "frequency_below_which_heat_is_carried_cm-1": {"50%": 57, "90%": 271}, "percent_of_heat_by_frequency_cm-1": {"0 to 50": 40, "50 to 100": 33, "100 to 150": 8, "150 to 200": 5, "200 to 250": 2, "250 to 300": 7, "300 to 350": 3, "over 350": 4}, "percent_of_heat_by_branch": {"1": 15, "2": 15, "3": 17, "4": 11, "5": 6, "6": 5, "7 to 54": 31}, "modes_that_carry_the_most_heat": [{"branch": 3, "at": "q = (1/9, 0, 0)", "equivalent_wavevectors": 6, "frequency_cm-1": 49, "speed_km_per_s": 5.8, "lifetime_ps": 7.8, "percent_of_heat": 6.7}, {"branch": 3, "at": "q = (0, 0, 1/5)", "equivalent_wavevectors": 2, "frequency_cm-1": 25, "speed_km_per_s": 4.1, "lifetime_ps": 40, "percent_of_heat": 4.3}, {"branch": 4, "at": "q = (1/9, 0, 1/5)", "equivalent_wavevectors": 12, "frequency_cm-1": 53, "speed_km_per_s": 5.2, "lifetime_ps": 3.8, "percent_of_heat": 4.3}, {"branch": 1, "at": "q = (1/9, 0, 1/5)", "equivalent_wavevectors": 12, "frequency_cm-1": 24, "speed_km_per_s": 2.8, "lifetime_ps": 11, "percent_of_heat": 3.7}, {"branch": 2, "at": "q = (1/9, 0, 1/5)", "equivalent_wavevectors": 12, "frequency_cm-1": 28, "speed_km_per_s": 3.1, "lifetime_ps": 8.5, "percent_of_heat": 3.5}, {"branch": 2, "at": "q = (1/9, 0, 0)", "equivalent_wavevectors": 6, "frequency_cm-1": 26, "speed_km_per_s": 3.2, "lifetime_ps": 5.7, "percent_of_heat": 1.6}, {"branch": 2, "at": "q = (1/9, 0, 2/5)", "equivalent_wavevectors": 12, "frequency_cm-1": 39, "speed_km_per_s": 2.6, "lifetime_ps": 7.0, "percent_of_heat": 1.5}, {"branch": 5, "at": "q = (1/9, 0, 2/5)", "equivalent_wavevectors": 12, "frequency_cm-1": 62, "speed_km_per_s": 3.9, "lifetime_ps": 2.7, "percent_of_heat": 1.4}], "heat_capacity_weighted_anharmonic_linewidth_percent_of_frequency": 4.8, "cubic_forces_at_classical_thermal_displacements_percent_of_harmonic": 20, "four_phonon_percent_of_heat_carrying_phonons_scattering": 13, "tunnelling_percent_of_conductivity": 21}, "structure": {"cell": {"a": 5.368, "c": 11.401}, "sites": [["Ba", "2b", 0, 0, 0], ["Nb", "2c", "1/3", "2/3", 0.25], ["Sb", "2d", "2/3", "1/3", 0.25], ["O", "12i", 0.0012, 0.393, 0.6523]], "relaxed_in": "r²SCAN", "starting_structure": "a calculated one from the Alexandria database"}, "ground_state": {"method": "r²SCAN", "program": "dft", "energy_above_hull_meV_per_atom": 47, "magnetic_order": "none"}, "notes_on_the_results": {"notes": ["The conductivity would be 13% higher without four-phonon scattering, and unchanged in the relaxation-time approximation.", "Our own correction for the longest sound waves, which phono3py's mesh samples poorly, gives 8% of the conductivity.", "The grains' walls are taken to scatter every phonon. The conductivity in grains includes 0.45 W/(m K) of tunnelling, which was calculated again with the walls' scattering added to the modes' widths. The values by axis within one grain include tunnelling.", "Tunnelling isn't calculated again for the mean values without four-phonon scattering and with one isotope of each element, but is held at 0.45 W/(m K).", "By the fitted force constants, the lowest optical mode at Γ is 57 cm⁻¹, moving the atoms mostly perpendicular to c, with 40% of its kinetic energy on Sb, 31% on O and 30% on Nb; and the lowest mode of the waves that double the cell, at M, is 18 cm⁻¹, moving the atoms mostly perpendicular to c, with 61% of its kinetic energy on Ba, 18% on Nb and 13% on O. Under 40 cm⁻¹ the fit can be off by tens of cm⁻¹, and can hide a weak instability. A mode can be low because its atoms are heavy, so these shares needn't show which atom is held most loosely.", "At 600 K its phonons are strongly damped. Heat then also shifts their frequencies, which is left out, and can change the value by a third or more.", "In its harmonic spectrum, by frozen waves, a mode at Γ or on the zone's boundary is too soft, beside the calculation's noise, to be sure of its frequency or that it's real."]}, "run_times": {"this_property": ["Drawing of randomly displaced supercells: 1 s on 4 vCPUs (Intel Xeon).", "r²SCAN single point, 62 runs: from 7 s (54 atoms, 6 k-points) to 30 s (90 atoms, 2×2×2 k-mesh) on 16 vCPUs (AMD EPYC), summing to 13 min.", "r²SCAN single point, 20 runs: from 16 s (54 atoms, 3 k-points) to 31 s (72 atoms, 3 k-points) on 4 vCPUs (AMD EPYC), summing to 7.6 min.", "r²SCAN DFPT permittivity and Born charges with their ground state (18 atoms, 48 k-points, further k-points of its own for the field's response): 18 s on 16 vCPUs (AMD EPYC).", "phono3py and FourPhonon, phonon Boltzmann transport with three-phonon scattering and randomly sampled four-phonon processes, after a fit of force constants to given forces (18 atoms, 405 three-phonon q-points): 3.6 min on 16 vCPUs (AMD EPYC).", "Together these used 5.1 vCPU-hours."]}}